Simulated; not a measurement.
{"formula": "Fr2RaI4", "space_group": "C2/m", "property": "electric field gradients and quadrupole couplings", "method": {"name": "r²SCAN+rVV10", "program": "dft", "known_error": "In our tests on 74 crystals, 83 quadrupole couplings of various elements lay typically 10% from the measured ones, and within 25% four times in five, though small ones can be far off."}, "notes": ["The gradients are for atoms at rest. Vzz is the tensor's principal value of largest size. A coupling is the size of eQVzz/h, for the isotope's tabulated quadrupole moment Q (Stone, IAEA, INDC(NDS)-0833, 2021). A site's number counts its element's sites in the structure's order.", "Spin–orbit coupling is left out, which can move the gradients at and beside I. In our tests it moved some heavy elements' by next to nothing, and Bi's in Bi₂Se₃ by over half.", "We haven't compared a gradient at Fr and Ra with measurement, so the known error doesn't cover it.", "The remaining notes are on the crystal's structure and ground state.", "Nearly all the compounds of Fr and Ra from which the hull is built are copies of like elements' compounds, so a missing competing phase is likelier than usual.", "The gap of a halide in r²SCAN+rVV10 is typically 25 to 35% too narrow, by our tests.", "With spin–orbit coupling a gap in r²SCAN+rVV10 is usually too narrow, so it needn't be nearer the real one than the gap without."], "structure": {"cell": {"a": 14.55, "b": 5.317, "c": 10.557, "beta": 114.28}, "sites": [["Fr", "4i", 0.3489, 0, 0.3342], ["Ra", "2a", 0, 0, 0], ["I", "4i", 0.0722, 0, 0.3593], ["I", "4i", 0.3279, 0, 0.9298]], "relaxed_in": "r²SCAN+rVV10", "starting_structure": "a guess, made by putting other elements into another crystal's structure, with its cell estimated from like compounds, by learned potentials and a fit to DFT's volumes"}, "values": {"sites": {"Fr": {"Vzz_1e21_V_per_m2": 5.75, "asymmetry": 0.15}, "Ra": {"Vzz_1e21_V_per_m2": 12.3, "asymmetry": 0.02}, "I1": {"Vzz_1e21_V_per_m2": 3.76, "asymmetry": 0.08, "Vzz_axis": "at 33° to its shortest bond (to Ra)", "isotope": "127I", "quadrupole_coupling_size_MHz": 62.6, "highest_NQR_line_MHz": 18.7}, "I2": {"Vzz_1e21_V_per_m2": -7.0, "asymmetry": 0.12, "Vzz_axis": "at 69° to its shortest bond (to Ra)", "isotope": "127I", "quadrupole_coupling_size_MHz": 117, "highest_NQR_line_MHz": 34.9}}}, "ground_state": {"method": "r²SCAN+rVV10", "program": "dft", "energy_above_hull_meV_per_atom": 55, "magnetic_order": "none"}, "notes_on_the_results": {"notes": ["By Löwdin's projections, I1's p orbital along the axis of Vzz holds 1.85 electrons, and the two across it 1.88 each on average; I2's p orbital along the axis of Vzz holds 1.87 electrons, and the two across it 1.82 each on average. These counts move charge from anions to cations, so they compare only between sites with like neighbours, and to about 0.03 electron. In our tests an imbalance of under 0.2 electron followed the gradient poorly."]}, "run_times": {"this_property": ["r²SCAN+rVV10 single point with electric field gradients (7 atoms, 108 k-points): 46 s on 4 vCPUs (Intel Xeon).", "r²SCAN+rVV10 single point (7 atoms, 108 k-points): 63 s on 4 vCPUs (Intel Xeon).", "Together these used 7.3 vCPU-minutes."]}}